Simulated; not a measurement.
{"formula": "Sc4AuC2", "space_group": "Cmcm", "property": "relaxed structure and formation energy", "method": {"name": "r²SCAN", "program": "our DFT code", "known_error": "On alloys and other crystals with few anions or none in our tests, it missed measured formation enthalpies by 0.05 eV per atom and volumes by 1.5% on average. Its competing phases and elements may have used any of our builds. Put on one zero, their energies agreed within 0.13 meV per atom in nine of ten, but about one magnetic run in fifty ended in another state."}, "notes": ["A learned potential took the relaxation's first steps, and DFT finished it. No distortion of lower symmetry was looked for, except any that an order of spins or orbitals brings, so the crystal may be unstable against one.", "The values with spin–orbit coupling rest on a further run, with no atom moved and the spins started along c. All the others leave it out. In our tests on six compounds, our DFT code and VASP differed by 0.01 eV per atom on average in the coupling's effect on the formation energy.", "The hull is built from a list of measured and predicted phases of these elements, in the same method. Most of those were relaxed by a learned potential and then loosely by DFT, which in a few left the potential's cell as it was.", "In our tests the cohesive energies of 22 transition metals missed by 0.4 eV per atom on average, and a compound carries its elements' errors in proportion.", "The states at the Fermi level are averaged over about 0.1 eV.", "A label such as Sc1 counts that element's sites, in the structure's order.", "The formation energy is relative to hcp Sc (ferromagnetic in r²SCAN, unlike the real metal; the moments lower that metal by about 40 meV per Sc atom), fcc Au and graphite.", "Our list of phases has no other structure of this formula, so none was compared.", "r²SCAN can give a metal moments that are too large, or that the real one lacks, and can choose the wrong order."], "values": {"formation_energy_eV_per_atom": -0.644, "energy_above_hull_meV_per_atom": 72, "cohesive_energy_eV_per_atom": 5.61, "band_gap_eV": 0.0, "states_at_fermi_level_per_eV_per_atom": 0.5, "unenhanced_sommerfeld_coefficient_mJ_per_K2_per_mol_of_atoms": 1.18, "density_g_per_cm3": 5.72, "volume_Å3_per_atom": 16.61, "magnetic_order": "antiferromagnetic", "kind_of_order_is_decided_in_this_method": true, "net_moment_μB_per_formula_unit": 0.0, "formation_energy_with_spin_orbit_eV_per_atom": -0.66, "band_gap_with_spin_orbit_eV": 0.0, "states_at_fermi_level_with_spin_orbit_per_eV_per_atom": 0.47, "dimensions_of_bonding": 3, "is_polar": false, "nearest_neighbours_Å": {"Sc–C": 2.28, "Sc–Au": 2.74}, "neighbours": {"Sc1": "4 C at 2.41 Å, 12 Sc (2 at 3.19, 6 at 3.42 and 4 at 3.57 Å) and 2 Au at 3.27 Å", "Sc2": "2 C at 2.36 Å (148° apart), 2 Au at 2.74 Å and 10 Sc (4 at 3.24, 2 at 3.42 and 4 at 3.57 Å) [1 more Au at 3.50 Å]", "Sc3": "3 C (2 at 2.28 and 1 at 2.29 Å), 2 Au at 2.85 Å and 10 Sc at 2.99 to 3.58 Å", "Au": "8 Sc (2 at 2.74, 4 at 2.85 and 2 at 3.27 Å)", "C": "6 Sc at 2.28 to 2.41 Å [CSc₆ octahedron, angles 82 to 97°]"}, "shortest_distances_of_other_pairs_Å": {"Au–Au": 3.42}, "lowest_mixture_of_other_formulas": [{"formula": "Sc3AuC", "space_group": "Pnma", "share_of_atoms": 0.51, "formation_energy_eV_per_atom": -0.76, "structure_is_from": "OQMD"}, {"formula": "Sc4C3", "space_group": "I-43d", "share_of_atoms": 0.429, "formation_energy_eV_per_atom": -0.641, "structure_is_from": "the Materials Project"}, {"formula": "ScAu2", "space_group": "I4/mmm", "share_of_atoms": 0.061, "formation_energy_eV_per_atom": -0.874, "structure_is_from": "the Materials Project"}], "energy_above_that_mixture_meV_per_atom": 72}, "structure": {"cell": {"a": 3.419, "b": 11.3, "c": 12.037}, "sites": [["Sc", "4a", 0, 0, 0], ["Sc", "4c", 0, 0.4236, 0.25], ["Sc", "8f", 0, 0.2613, 0.6012], ["Au", "4c", 0, 0.1136, 0.25], ["C", "8f", 0, 0.3652, 0.0618]], "relaxed_in": "r²SCAN", "before_relaxation": {"source": "a calculated one from the Alexandria database", "space_group": "Cmcm", "cell": {"a": 3.418, "b": 11.335, "c": 12.123}, "sites": [["Sc", "4a", 0, 0, 0], ["Sc", "4c", 0, 0.4206, 0.25], ["Sc", "8f", 0, 0.2614, 0.6007], ["Au", "4c", 0, 0.1136, 0.25], ["C", "8f", 0, 0.3659, 0.0619]]}}, "notes_on_the_results": {"notes": ["Through its 4 C, Sc1 shares edges with 4 Sc, and corners with 12 Sc (Sc–C–Sc 93 to 174°). Through its 2 C, Sc2 shares corners with 10 Sc (Sc–C–Sc 89 to 165°). Through its 3 C, Sc3 shares edges with 3 Sc, and corners with 9 Sc (Sc–C–Sc 89 to 174°). That count leaves out Au."]}, "run_times": {"relaxation_and_ground_state": ["The learned potential PET-MAD, first guess at the structure, which DFT may not use (14 atoms): 11 s on 4 vCPUs (AMD EPYC).", "Our DFT code, r²SCAN single point, 2 runs (14 atoms): 10 s (180 k-points, light settings) and 25 s (48 k-points, spin-polarised) on 4 vCPUs (AMD EPYC).", "Our DFT code, r²SCAN single point, 17 runs (spin-polarised): from 9 s (14 atoms, 160 k-points, light settings) to 2.0 min (56 atoms, 48 k-points, light settings) on 16 vCPUs, summing to 11 min.", "Our DFT code, r²SCAN relaxation, 3 runs (spin-polarised): from 33 s (14 atoms, 192 k-points, 6 steps) to 44 s (14 atoms, 480 k-points, 3 steps) on 16 vCPUs (AMD EPYC), summing to 1.9 min.", "Our DFT code, r²SCAN single point with band energies (28 atoms, 240 k-points, bands at 129 k-points, spin-polarised): 2.1 min on 16 vCPUs (AMD EPYC).", "Our DFT code, r²SCAN single point with density of states (28 atoms, 48 k-points, 384-point k-mesh for the density of states, spin-polarised): 43 s on 16 vCPUs (AMD EPYC).", "Our DFT code, r²SCAN+SOC single point with density of states (28 atoms, 48 k-points, 384-point k-mesh for the density of states): 2.6 min on 16 vCPUs (AMD EPYC).", "Together these used 5.1 vCPU-hours."]}}